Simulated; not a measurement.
{"formula": "MgIr2Si2", "space_group": "P4/nmm", "property": "Mössbauer parameters", "of": {"nucleus": "193Ir"}, "method": {"name": "r²SCAN", "program": "dft", "known_error": "These runs use's own PAW data, which differ from the ground state's."}, "notes": ["Spin–orbit coupling is left out, which can move the gradients at and beside Ir. In our tests it moved some heavy elements' by next to nothing, and Bi's in Bi₂Se₃ by over half."], "values": {"sites": {"Ir1": {"isomer_shift_mm_per_s": 0.23, "quadrupole_splitting_mm_per_s": 4.45, "Vzz_1e21_V_per_m2": 28.8, "asymmetry": 0, "Vzz_axis": "along c"}, "Ir2": {"isomer_shift_mm_per_s": 1.48, "quadrupole_splitting_mm_per_s": -3.76, "Vzz_1e21_V_per_m2": -24.4, "asymmetry": 0, "Vzz_axis": "along c (towards a neighbouring Si)"}}, "mean_isomer_shift_mm_per_s": 0.85}, "structure": {"origin_choice": 2, "cell": {"a": 3.928, "c": 10.199}, "sites": [["Mg", "2c", 0.25, 0.25, 0.242], ["Ir", "2a", 0.75, 0.25, 0], ["Ir", "2c", 0.25, 0.25, 0.6373], ["Si", "2b", 0.75, 0.25, 0.5], ["Si", "2c", 0.25, 0.25, 0.8694]], "relaxed_in": "r²SCAN", "starting_structure": "a calculated one, made by putting other elements into a structure from the Materials Project or the Crystallography Open Database and relaxing it with the learned potential PET-OMat"}, "ground_state": {"method": "r²SCAN", "program": "dft", "energy_above_hull_meV_per_atom": 27, "magnetic_order": "none"}, "notes_on_the_results": {"notes": ["The parameters are for atoms at rest. Velocities are for the γ ray of 73 keV. The splitting has the sign of eQVzz, for the ground level's tabulated quadrupole moment Q of +751 mb (Stone, IAEA, INDC(NDS)-0833, 2021). A site's number counts its element's sites in the structure's order.", "By Löwdin's projections in the DFT code, Ir1's d orbitals hold 8.23 electrons, and dxy + dx²−y² − (dxz + dyz)/2 − dz² is −0.24, with z along the axis of Vzz; Ir2's d orbitals hold 8.26 electrons, and dxy + dx²−y² − (dxz + dyz)/2 − dz² is +0.10, with z along the axis of Vzz. These counts move charge from anions to cations, so they compare only between sites with like neighbours, and to about 0.03 electron. A positive imbalance makes Vzz more positive, but uneven p orbitals, which aren't counted, often outweigh it.", "The isomer shift is against Ir metal, from the density at the nucleus by a straight line that is fitted to the measured shifts of 7 sites. So few sites make the known error itself unsure, and five of them are complex ions, which we calculated in salts of our own choice."]}, "run_times": {"this_property": ["r²SCAN single point with electric field gradients (10 atoms, 2,560 k-points): 1.8 min on 4 vCPUs (Intel Xeon).", "r²SCAN single point with electric field gradients on a coarser k-mesh as a check (10 atoms, 1,152 k-points): 46 s on 4 vCPUs (Intel Xeon).", "r²SCAN single point (10 atoms, 588 k-points): 15 s on 4 vCPUs (AMD EPYC).", "Together these used 11 vCPU-minutes."]}}